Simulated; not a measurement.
{"series": "Pb on Sb's site in different crystals", "what_changes": "the host, in order of its band gap", "about": "These values are gathered from the members' own records, and the series may have further members that aren't given here. A pair of members is compared in the methods that have both. The methods disagree on it if two put it in opposite orders, each by more than any stated margin, and it's otherwise too close to tell if one is within that margin. Signs are counted likewise. A percentage is null where the mean size is within the margin. Agreement between methods doesn't show that they're right.", "quantities": [{"quantity": "the donor level, at which it stops being positive, in eV below the conduction-band bottom", "methods_and_checks": ["Each member is one guest atom in a supercell at one k-point, corrected for the cell's size, and usually by a larger cell in r²SCAN, which in narrow gaps has four. With VASP its structures were searched for in PBEsol and relaxed in r²SCAN, with rVV10 where that is named. The hybrids HSE06 and DD-RSH-CAM, in our DFT code, start mainly from those and from each other's, and r²SCAN's levels are set against HSE06's band edges, so the three aren't independent. Spin–orbit coupling is left out. Where an element has several sites, members may be on different ones. A value that isn't settled is left out, and the members' own records have further doubts. On 104 measured levels r²SCAN was 14% of the gap off on average, which passed our mark. It missed on 3d metals on a site and in Ge. On 105 measured levels HSE06 was 13% of the gap off on average, which passed our mark. It missed on 3d metals on a site, on interstitials and in Ge. On 98 measured levels DD-RSH-CAM was 16% of the gap off on average, which passed our mark. It missed on 3d metals on a site, on interstitials, in Ge, on single acceptors, on interstitial hydrogen and on 3d metals. The tests of the method as it's run here weren't blind: the calculation, and our rules for which values count, were refined after results on those cases had been seen, though nothing was fitted to them. In earlier blind tests against measurement, all three passed our mark on hydrogen and missed it on single donors, and r²SCAN passed it on 3d metals and missed it on single acceptors. A level in the gap is never negative, so the tally of signs says nothing here."], "members": [{"member": "Sb2Te3 (R-3m)", "note": "None was found in each method."}, {"member": "BiSbTe3 (P2/m)", "note": "None was found in each method."}, {"member": "Sb2Se3 (Pnma)", "note": "It is (+1/−1) in each method.", "r²SCAN+rVV10": 1.17, "HSE06": 1.13, "DD-RSH-CAM": 1.1}, {"member": "Sb2S3 (Pnma)", "note": "It is (+1/−1) in each method.", "r²SCAN+rVV10": 1.43, "HSE06": 1.39, "DD-RSH-CAM": 1.37}], "agreement": {"margin": 0.05, "all methods": {"on_each_member's_sign": {"agree": 2, "disagree": 0}, "on_each_pair's_order": {"agree": 1, "disagree": 0}}, "HSE06 against r²SCAN+rVV10": {"on_each_member's_sign": {"agree": 2, "disagree": 0}, "on_each_pair's_order": {"agree": 1, "disagree": 0}, "mean_difference": -0.04, "mean_absolute_difference_as_percent_of_the_mean_size": 3.1, "mean_absolute_difference_in_changes_between_members_as_percent_of_their_mean_size": 0.0}, "DD-RSH-CAM against r²SCAN+rVV10": {"on_each_member's_sign": {"agree": 2, "disagree": 0}, "on_each_pair's_order": {"agree": 1, "disagree": 0}, "mean_difference": -0.065, "mean_absolute_difference_as_percent_of_the_mean_size": 5.0, "mean_absolute_difference_in_changes_between_members_as_percent_of_their_mean_size": 3.8}}}, {"quantity": "the acceptor level, at which it turns negative, in eV above the valence-band top", "methods_and_checks": ["Each member is one guest atom in a supercell at one k-point, corrected for the cell's size, and usually by a larger cell in r²SCAN, which in narrow gaps has four. With VASP its structures were searched for in PBEsol and relaxed in r²SCAN, with rVV10 where that is named. The hybrids HSE06 and DD-RSH-CAM, in our DFT code, start mainly from those and from each other's, and r²SCAN's levels are set against HSE06's band edges, so the three aren't independent. Spin–orbit coupling is left out. Where an element has several sites, members may be on different ones. A value that isn't settled is left out, and the members' own records have further doubts. On 104 measured levels r²SCAN was 14% of the gap off on average, which passed our mark. It missed on 3d metals on a site and in Ge. On 105 measured levels HSE06 was 13% of the gap off on average, which passed our mark. It missed on 3d metals on a site, on interstitials and in Ge. On 98 measured levels DD-RSH-CAM was 16% of the gap off on average, which passed our mark. It missed on 3d metals on a site, on interstitials, in Ge, on single acceptors, on interstitial hydrogen and on 3d metals. The tests of the method as it's run here weren't blind: the calculation, and our rules for which values count, were refined after results on those cases had been seen, though nothing was fitted to them. In earlier blind tests against measurement, all three passed our mark on hydrogen and missed it on single donors, and r²SCAN passed it on 3d metals and missed it on single acceptors. A level in the gap is never negative, so the tally of signs says nothing here."], "members": [{"member": "Sb2Te3 (R-3m)", "note": "A hydrogen-like model gives it in each method.", "r²SCAN+rVV10": 0.0, "HSE06": 0.0, "DD-RSH-CAM": 0.0}, {"member": "BiSbTe3 (P2/m)", "note": "A hydrogen-like model gives it in each method.", "r²SCAN+rVV10": 0.0, "HSE06": 0.0, "DD-RSH-CAM": 0.0}, {"member": "Sb2Se3 (Pnma)", "note": "It is (+1/−1) in each method.", "r²SCAN+rVV10": 0.25, "HSE06": 0.32, "DD-RSH-CAM": 0.28}, {"member": "Sb2S3 (Pnma)", "note": "It is (+1/−1) in each method.", "r²SCAN+rVV10": 0.4, "HSE06": 0.44, "DD-RSH-CAM": 0.44}], "agreement": {"margin": 0.05, "all methods": {"on_each_member's_sign": {"agree": 2, "disagree": 0, "too_close_to_tell": 2}, "on_each_pair's_order": {"agree": 5, "disagree": 0, "too_close_to_tell": 1}}, "HSE06 against r²SCAN+rVV10": {"on_each_member's_sign": {"agree": 2, "disagree": 0, "too_close_to_tell": 2}, "on_each_pair's_order": {"agree": 5, "disagree": 0, "too_close_to_tell": 1}, "mean_difference": 0.0275, "mean_absolute_difference_as_percent_of_the_mean_size": 16.9, "mean_absolute_difference_in_changes_between_members_as_percent_of_their_mean_size": 17.2}, "DD-RSH-CAM against r²SCAN+rVV10": {"on_each_member's_sign": {"agree": 2, "disagree": 0, "too_close_to_tell": 2}, "on_each_pair's_order": {"agree": 5, "disagree": 0, "too_close_to_tell": 1}, "mean_difference": 0.0175, "mean_absolute_difference_as_percent_of_the_mean_size": 10.8, "mean_absolute_difference_in_changes_between_members_as_percent_of_their_mean_size": 10.3}}}, {"quantity": "formation energy from the elements at 0 K, with the Fermi level in mid-gap, in eV", "methods_and_checks": ["The guest comes from its element at 0 K, and any atom that it replaces returns to its own, so no compound limits their chemical potentials. The Fermi level is in the middle of HSE06's gap, and each method has its own lowest charge there. The elements have r²SCAN's structures and magnetic orders in each method, but for weak moments and moves worth under 0.05 eV, and any change that r²SCAN found in a larger supercell is added in each. Unless it's noted otherwise, the r²SCAN and rev-vdW-DF2 values are VASP's, shifted by our DFT code's difference from it on single points in r²SCAN. The HSE06 value comes from the same code and supercells as its levels, with no dispersion forces. The rev-vdW-DF2 value comes from single points in VASP on r²SCAN's structures and spins, at each charge within 0.5 eV of the lowest in r²SCAN. HSE06's and rev-vdW-DF2's formation energies haven't been checked against measurements."], "members": [{"member": "Sb2Te3 (R-3m)", "r²SCAN+rVV10": -0.74, "HSE06": -0.73, "rev-vdW-DF2": -0.55}, {"member": "BiSbTe3 (P2/m)", "r²SCAN+rVV10": -0.67, "HSE06": -0.64, "rev-vdW-DF2": -0.47}, {"member": "Sb2Se3 (Pnma)", "r²SCAN+rVV10": -0.6, "HSE06": -0.48, "rev-vdW-DF2": -0.38}, {"member": "Sb2S3 (Pnma)", "r²SCAN+rVV10": -0.62, "HSE06": -0.51, "rev-vdW-DF2": -0.45}], "agreement": {"margin": 0.1, "all methods": {"on_each_member's_sign": {"agree": 4, "disagree": 0}, "on_each_pair's_order": {"agree": 1, "disagree": 0, "too_close_to_tell": 5}}, "HSE06 against r²SCAN+rVV10": {"on_each_member's_sign": {"agree": 4, "disagree": 0}, "on_each_pair's_order": {"agree": 2, "disagree": 0, "too_close_to_tell": 4}, "mean_difference": 0.0675, "mean_absolute_difference_as_percent_of_the_mean_size": 10.3, "mean_absolute_difference_in_changes_between_members_as_percent_of_their_mean_size": null}, "rev-vdW-DF2 against r²SCAN+rVV10": {"on_each_member's_sign": {"agree": 4, "disagree": 0}, "on_each_pair's_order": {"agree": 1, "disagree": 0, "too_close_to_tell": 5}, "mean_difference": 0.195, "mean_absolute_difference_as_percent_of_the_mean_size": 29.7, "mean_absolute_difference_in_changes_between_members_as_percent_of_their_mean_size": null}}}]}